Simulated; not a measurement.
{"formula": "AgCu2F4", "space_group": "C2/c", "property": "magnetic ordering temperature, exchange couplings and magnons", "method": {"name": "r²SCAN+U (U = 3 eV on Cu) fit to collinear orders' energies, with a classical Monte Carlo", "program": "The DFT code and UppASD 6.0.2", "known_error": "Our tests had too few crystals with such spins to give its error."}, "notes": ["These values belong to the calculated collinear order, which may well not be the real one, and another order would have others.", "The couplings are from the energies of collinear orders, with the relaxed crystal held. 19 runs were made, in cells of up to 56 atoms. The k-meshes have 30 to 60 points.", "The Curie–Weiss temperature is much rougher than an ordering temperature, and can have the wrong sign where couplings compete.", "With the same couplings, quantum spins S would have mean-field and Curie–Weiss temperatures (S + 1)/S times as large as these classical ones.", "With a U the couplings and magnons may still be too strong. Classical spins order too low, which can hide that in the temperature.", "An element's sites are numbered as they come in the structure.", "The remaining notes are on the crystal's structure and ground state.", "In our tests on five chlorides and bromides, the gap in r²SCAN with a U was up to 1.5 eV too narrow. We have tested no fluoride, whose gap may be several eV too narrow.", "r²SCAN+U can choose the wrong magnetic order, or give one to a crystal that really has none.", "Where Cu is beyond divalent, the gap and the moments can be false: r²SCAN with a U gave both to LaCuO₃, whose films are paramagnetic metals (Wang et al., arXiv:2504.07369, 2025).", "With a U, an order of the d orbitals can distort a crystal far more than it really does."], "caution": "Some of these results are doubtful; see the notes after them.", "values": {"neel_temperature_K": null}, "structure": {"cell": {"a": 7.606, "b": 10.49, "c": 5.205, "beta": 123.22}, "sites": [["Ag", "4e", 0, 0.3864, 0.25], ["Cu", "4a", 0, 0, 0], ["Cu", "4c", 0.25, 0.25, 0], ["F", "8f", 0.1001, 0.2001, 0.5834], ["F", "8f", 0.2182, 0.4242, 0.8651]], "relaxed_in": "r²SCAN+U (U = 3 eV on Cu)", "starting_structure": "a calculated one from the Alexandria database"}, "ground_state": {"method": "r²SCAN+U", "program": "dft", "energy_above_hull_meV_per_atom": 140, "magnetic_order": "antiferromagnetic", "kind_of_order_is_decided_in_this_method": false}, "notes_on_the_results": {"notes": ["Without a U, this fit gave KCuF₃ five times its measured temperature, so with spins on Cu none of the figures below is given as a value.", "They are fitted to E = −Σ J e·e over pairs of unit vectors, so a positive J favours parallel spins. There are 10 couplings, out to 6.9 Å, which take in those of longer bonds. Of the couplings, 2 are too small to tell from none, and taken as none. The fit misses the energies by 0.00 meV per spin, where those energies span 0.63 meV per spin. The spins are Cu2 1.0 μB, by the orders' net moments. One of the orders lies 0.63 meV per spin below the calculated order.", "The chief couplings in meV, each with the first atom's number of such neighbours and how their spins lie: Cu2–Cu2 +0.05 (2 at 3.22 Å, half opposed), +0.01 (2 at 5.20 Å, opposed), +0.10 (4 at 5.86 Å, half opposed), 0.00 (2 at 6.45 Å, opposed), +0.07 (2 at 6.48 Å, opposed), −0.14 (2 at 6.55 Å, half opposed), −0.17 (2 at 6.88 Å, parallel), +0.01 (2 at 6.88 Å, parallel).", "All of one atom's couplings add up to: Cu2 −0.47 meV. In such a sum each counts as positive where it favours this order. In the model, parallel spins lie 0.25 meV per spin below this order, with the structure held.", "Cooled in UppASD, the model ends in a spiral or canted state, 0.68 meV per spin below this order. In that state the Cu2–Cu2 pairs at 5.86 Å that are opposed in this order have a mean cosine of +0.69, and the Cu2–Cu2 pairs at 6.88 Å that are parallel in this order have a mean cosine of −0.81.", "In a classical Monte Carlo (UppASD) the cooled state orders at 2.3 K, against 3.4 K in mean field. That state isn't the collinear order that was calculated. The Curie–Weiss temperature is +0.11 K for these classical spins.", "The fit has strong couplings of opposite signs at about 6.5 Å. They may stand in for a longer bond that it lacks, in which case its ordering temperature and magnons may be far off.", "The remaining notes are on the crystal's structure and ground state.", "The crystal's relaxation began in space group I4_1/a with 14 atoms in the primitive cell, and didn't keep that symmetry.", "The magnetic order is undecided, since a start with parallel spins from this structure ends lower.", "Against the structure on which the magnetic orders were first compared, the lowest one's relaxation strains the crystal by up to 15.6% and shifts atoms by up to 0.25 Å.", "Relaxed from the crystal's structure, a start with parallel spins ends as low or lower, so the magnetic order is in doubt."]}, "run_times": {"this_property": ["r²SCAN+U single point, 19 runs (spin-polarised): from 29 s (28 atoms, 60 k-points) to 2.0 min (56 atoms, 32 k-points) on 16 vCPUs (AMD EPYC), summing to 25 min.", "UppASD, classical Heisenberg Monte Carlo temperature scan with the model's ground state (4 spins and 36 couplings per cell, supercells of some thousands of spins): 29 s on 16 vCPUs (AMD EPYC).", "Together these used 6.8 vCPU-hours."]}}